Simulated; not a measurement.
{"formula": "Os2O5", "space_group": "C2/c", "property": "electric field gradients and quadrupole couplings", "method": {"name": "r²SCAN", "program": "dft", "known_error": "These runs use the DFT code's usual PAW data, as the ground state did."}, "notes": ["The gradients are for atoms at rest. Vzz is the tensor's principal value of largest size. A coupling is the size of eQVzz/h, for the isotope's tabulated quadrupole moment Q (Stone, IAEA, INDC(NDS)-0833, 2021). A site's number counts its element's sites in the structure's order.", "Spin–orbit coupling is left out, which can move the gradients at and beside Os. In our tests it moved some heavy elements' by next to nothing, and Bi's in Bi₂Se₃ by over half.", "We haven't compared a gradient at Os with measurement, so the known error doesn't cover it.", "The gradients are those of the magnetic state, whose order, uneven filling of the orbitals or slight distortion can give a site a gradient or an asymmetry that the structure's symmetry forbids. Where it makes a site's atoms differ, the largest is given. An NQR line leaves out the hyperfine field of that order, which would split it.", "The gradient at Os depends on how its open d shell is filled, which spin–orbit coupling, left out here, can change. In our tests on four salts of Fe with nearly degenerate d orbitals, the splittings were mostly 1.6 to 3 times too large.", "The remaining notes are on the crystal's structure and ground state.", "The magnetic orders were compared without spin–orbit coupling, which is strong on Os, and can change which is lowest.", "r²SCAN can choose the wrong magnetic order, or give one to a crystal that really has none."], "caution": "The crystal's structure or ground state is in some doubt; see the notes after the results.", "structure": {"cell": {"a": 12.352, "b": 4.736, "c": 5.319, "beta": 102.06}, "sites": [["Os", "8f", 0.141, 0.2443, 0.283], ["O", "4e", 0, 0.4087, 0.25], ["O", "8f", 0.104, 0.0633, 0.9679], ["O", "8f", 0.2015, 0.4193, 0.631]], "relaxed_in": "r²SCAN", "starting_structure": "a calculated one from the Open Quantum Materials Database"}, "values": {"sites": {"Os": {"Vzz_1e21_V_per_m2": 6.79, "asymmetry": 0.37, "Vzz_axis": "at 76° to its shortest bond (to O)", "isotope": "189Os", "quadrupole_coupling_size_MHz": 141, "highest_NQR_line_MHz": 72.2}, "O1": {"Vzz_1e21_V_per_m2": 7.36, "asymmetry": 0.24, "isotope": "17O", "quadrupole_coupling_size_MHz": 4.56, "highest_NQR_line_MHz": 1.35}, "O2": {"Vzz_1e21_V_per_m2": 6.64, "asymmetry": 0.39, "isotope": "17O", "quadrupole_coupling_size_MHz": 4.11, "highest_NQR_line_MHz": 1.2}, "O3": {"Vzz_1e21_V_per_m2": -8.77, "asymmetry": 0.43, "isotope": "17O", "quadrupole_coupling_size_MHz": 5.43, "highest_NQR_line_MHz": 1.58}}}, "ground_state": {"method": "r²SCAN", "program": "dft", "energy_above_hull_meV_per_atom": 0, "magnetic_order": "antiferromagnetic"}, "notes_on_the_results": {"notes": ["By Löwdin's projections in the DFT code, Os's d orbitals hold 5.80 electrons, and dxy + dx²−y² − (dxz + dyz)/2 − dz² is −0.02, with z along the axis of Vzz. These counts move charge from anions to cations, so they compare only between sites with like neighbours, and to about 0.03 electron. A positive imbalance makes Vzz more positive, but uneven p orbitals, which aren't counted, often outweigh it.", "The remaining notes are on the crystal's structure and ground state.", "Without a U, the gap in r²SCAN of a compound with moments on an open d shell can be several times too narrow."]}, "run_times": {"this_property": ["r²SCAN single point with electric field gradients (14 atoms, 288 k-points, spin-polarised): 4.3 min on 4 vCPUs (Intel Xeon).", "r²SCAN single point (14 atoms, 288 k-points, spin-polarised): 65 s on 16 vCPUs (Intel Xeon).", "Together these used 35 vCPU-minutes."]}}